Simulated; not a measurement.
{"material": "amorphous Fe₅₆B₂₄Y₂₀", "nominal_atomic_percent": {"B": 24.0, "Fe": 56.0, "Y": 20.0}, "how_its_cells_were_made": "The learned potential PET-OMat-S 1.0 cooled 4 melts of about 100 atoms (starting temperature 3100 to 3400 K) at 84 to 93 K/ps, with its pressure corrected to DFT's, to 45% of their starting temperature, and then to 300 K in a few ps. VASP, in r²SCAN at one k-point, with collinear spin from a ferromagnetic start, then relaxed each glass's atoms and volume at 0 K. So fast a quench leaves more disorder than a real glass has, and the composition may really crystallise or unmix.", "cell": "Number 4 of 4. One cell's values scatter about the glass's.", "atoms_in_the_cell": {"B": 24, "Fe": 56, "Y": 20}, "structure": {"method": "A learned potential's quench, relaxed in r²SCAN by VASP.", "cubic_cell_side_angstrom": 11.222, "positions_angstrom": {"B": [[8.34, 10.85, 6.07], [5.27, 10.14, 5.79], [10.67, 7.72, 4.15], [3.66, 9.84, 5.16], [9.24, 6.75, 3.92], [3.67, 8.06, 2.6], [5.95, 1.25, 3.46], [6.45, 4.15, 7.14], [1.91, 1.29, 8.2], [9.9, 0.12, 10.15], [8.44, 2.87, 5.67], [5.24, 4.61, 3.2], [11.11, 0.52, 4.75], [5.63, 10.84, 2.76], [6.45, 7.53, 7.39], [3.55, 7.87, 0.85], [7.02, 4.46, 2.97], [4.9, 7.13, 8.1], [6.37, 7.45, 9.17], [3.63, 6.41, 6.81], [8.37, 1.12, 5.25], [9.26, 1.53, 2.42], [4.42, 9.21, 11.21], [3.16, 1.54, 3.44]], "Fe": [[7.35, 0.73, 1.92], [8.06, 10.73, 10.83], [4.56, 1.21, 1.87], [7.1, 9.28, 6.38], [5.44, 8.26, 1.55], [1.71, 5.4, 2.88], [0.34, 0.64, 0.23], [0.73, 1.26, 6.49], [10.35, 3.66, 6.32], [9.56, 1.28, 6.85], [9.28, 1.61, 0.32], [5.9, 2.96, 2.12], [10.01, 2.26, 4.34], [4.99, 9.14, 3.81], [1.92, 0.04, 9.86], [8.64, 8.83, 4.55], [5.58, 5.86, 6.52], [0.08, 0.76, 2.7], [3.91, 5.3, 4.68], [2.59, 3.27, 7.97], [8.19, 8.23, 8.37], [5.9, 10.47, 0.7], [1.88, 11.13, 4.63], [8.67, 10.55, 8.32], [8.2, 3.32, 1.65], [7.64, 2.3, 3.81], [8.91, 4.59, 4.03], [4.4, 0.31, 4.41], [2.61, 8.97, 10.37], [5.26, 3.41, 8.69], [4.69, 2.76, 4.32], [3.85, 5.31, 8.73], [9.69, 10.54, 1.36], [11.18, 0.22, 8.51], [3.25, 1.57, 6.26], [8.85, 1.59, 9.1], [3.45, 3.67, 2.42], [8.26, 3.45, 7.7], [11.01, 5.63, 4.63], [7.36, 9.54, 2.5], [6.45, 5.51, 8.77], [3.94, 1.33, 8.64], [4.76, 8.21, 6.24], [10.58, 6.13, 2.27], [6.84, 10.88, 4.51], [2.88, 7.61, 8.42], [11.14, 9.78, 3.72], [3.77, 6.14, 2.31], [4.57, 7.37, 10.21], [4.05, 0.05, 10.75], [9.47, 8.31, 2.43], [6.56, 4.11, 5.08], [4.32, 3.85, 6.52], [9.15, 11.09, 3.8], [1.98, 1.79, 1.84], [8.37, 5.75, 1.95]], "Y": [[0.07, 2.79, 9.2], [8.65, 6.11, 6.53], [10.93, 8.9, 9.84], [2.91, 10.39, 1.95], [1.58, 3.23, 4.73], [7.81, 7.96, 0.01], [11.02, 3.5, 1.7], [0.98, 8.16, 1.76], [6.51, 6.85, 3.91], [5.74, 5.27, 0.48], [1.97, 5.97, 10.91], [8.92, 4.78, 10.27], [10.6, 9.44, 6.44], [5.71, 9.84, 8.89], [6.49, 1.89, 10.59], [6.28, 1.41, 6.67], [2.22, 7.77, 4.79], [1.05, 5.74, 7.35], [2.64, 10.17, 7.42], [3.21, 2.82, 10.85]]}}, "density": {"method": "The volume that VASP's r²SCAN gave after the learned potential's quench.", "known_error": "Against 31 measured amorphous metals it was 3% high on average, and its root-mean-square error in a change was 9%.", "g_per_cm3": 6.07}}